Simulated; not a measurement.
{"formula": "Ba6Mg2In", "space_group": "Fmmm", "property": "orbital make-up of the electronic states", "method": {"name": "r²SCAN, with Löwdin's projections of the states", "program": "our DFT code", "known_error": "In our tests on 61 crystals, our DFT code and VASP agreed within 0.05 eV on a centre and 1 point on a share nine times in ten, but another choice of orbitals often changes a share by 10 to 60% of itself, and typically moves a centre by 0.1 eV, or by 0.3 for an early metal's d and 0.7 for a metal's p."}, "notes": ["Our DFT code projects the states on free atoms' orbitals, made orthogonal by Löwdin's method, and our own script averages over energy, so counts and shares are approximate."], "caution": "Some of these results are doubtful; see the notes after them.", "values": {"filled_shells": null, "shares_at_the_fermi_level_percent": null}, "structure": {"cell": {"a": 6.171, "b": 15.628, "c": 18.508}, "sites": [["Ba", "8h", 0, 0.3718, 0], ["Ba", "16m", 0, 0.1338, 0.1619], ["Mg", "8i", 0, 0, 0.3265], ["In", "4a", 0, 0, 0]], "relaxed_in": "r²SCAN", "starting_structure": "a calculated one from the Alexandria database"}, "ground_state": {"method": "r²SCAN", "program": "our DFT code", "energy_above_hull_meV_per_atom": 15, "magnetic_order": "ferromagnetic", "kind_of_order_is_decided_in_this_method": false}, "notes_on_the_results": {"notes": ["A run for this analysis departs from the ground state's: a moment differs by 0.20 μB. So one of the two isn't converged, or they are in different states. For that reason its figures, which follow, don't count as the crystal's values. Filled states per atom, of the shells that this analysis covers, with their centre, and in brackets their mean energies around the 10% and the 90% mark: Ba 5p, 6.0 electrons at −14.49 eV (−14.71 to −14.30); In 5s, 1.8 electrons at −5.00 eV (−5.20 to −3.15); In 5p, 3.4 electrons at −0.87 eV (−3.22 to −0.28). Energies are from the Fermi level, and states are counted down to −17 eV. A shell may have gaps between its marks, and a little weight in a distant band can pull either one far out.", "A run for this analysis departs from the ground state's: a moment differs by 0.20 μB. So one of the two isn't converged, or they are in different states. For that reason its figures, which follow, don't count as the crystal's values. States at the Fermi level, per eV and per atom of each element: Ba 5d 0.910, In 5s 0.035 and In 5p 0.596. So the states there are 69% Ba 5d, 7% In 5p and 23% in other orbitals. The d shell of Ba is wide enough to take in part of its neighbours' states, so its share can be too high. All the states, of both spins, per eV and atom: 0.884 at the Fermi level. Below it they average 1.113 over 0.3 eV and 0.909 over 1.5 eV, and above it 0.756 and 1.244. Within 1.5 eV of the Fermi level, and averaged over about 0.1 eV, that density is highest (2.28) at +1.25 eV, and stays above half of that from +0.98 to +1.43 eV. It is lowest (0.39) at the lower end of that range.", "The remaining notes are on the crystal's structure and ground state.", "The magnetic order is undecided, since no order with opposed spins was tried. DFT often gives a metal weak moments that the real one lacks, so this one's may not be real."]}, "run_times": {"this_property": ["Our DFT code, r²SCAN single point with density of states, 8 runs (9 atoms, 12×12×12 k-mesh for the density of states, spin-polarised): from 3.0 min (7×7×7 k-mesh) to 8.3 min (10×10×10 k-mesh) on 16 vCPUs (AMD EPYC), summing to 41 min.", "Of these, the runs added for the analysis of the shells (methods run: r²SCAN) used 5.6 vCPU-hours.", "Of these, the runs added for the analysis of the Fermi level (methods run: r²SCAN) used 5.4 vCPU-hours.", "A calculation may also rest on runs that weren't added for it."]}}